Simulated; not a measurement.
{"formula": "Cs2Ag3CeF12", "space_group": "C2", "property": "refractive index and optical absorption", "method": {"name": "r²SCAN by independent particles, moved to HSE06's gap, without excitons, local fields, phonons or spin–orbit coupling", "program": "dft", "known_error": "We have no test on magnets, and in our tests on 54 other crystals with direct gaps over 1.2 eV, it missed the refractive index measured below the gap by 3% on average."}, "notes": ["The onsets share the error of HSE06's gap. We have no test on such magnets, and in our tests on 44 magnetic insulators of 3d metals HSE06 missed the measured gap by 0.7 eV on average.", "The remaining notes are on the crystal's structure and ground state.", "r²SCAN can choose the wrong magnetic order, or give one to a crystal that really has none."], "caution": "Some of these results are doubtful; see the notes after them.", "values": {"refractive_index_at_long_wavelengths": 1.71, "electronic_permittivity": 2.92, "refractive_index_at_589_nm": 1.87, "refractive_index_at_589_nm_by_polarisation": {"perpendicular to the ab plane": 1.52, "along a": 1.98, "along b": 2.06}, "birefringence_at_long_wavelengths": 0.33, "birefringence_at_589_nm": 0.544, "abbe_number": null, "onset_of_direct_absorption_at_1_per_μm_eV": 2.66, "onset_above_band_gap_eV": 0.09, "onset_of_direct_absorption_at_10_per_μm_eV": 2.67, "direct_absorption_at_589_nm_per_μm": 0, "efficiency_of_an_ideal_solar_cell_0.5_μm_thick_by_direct_absorption_percent": 9.2}, "structure": {"cell": {"a": 13.053, "b": 7.751, "c": 8.478, "beta": 120.57}, "sites": [["Cs", "4c", 0.1128, 0, 0.3083], ["Ag", "2a", 0, 0.5354, 0], ["Ag", "4c", 0.2473, 0.2977, 0.0054], ["Ce", "2b", 0, 0.5749, 0.5], ["F", "4c", 0.0893, 0.5905, 0.3441], ["F", "4c", 0.1139, 0.7869, 0.657], ["F", "4c", 0.1211, 0.7322, 0.0533], ["F", "4c", 0.1243, 0.3364, 0.0921], ["F", "4c", 0.1303, 0.3851, 0.6743], ["F", "4c", 0.1807, 0.0466, 0.9546]], "relaxed_in": "r²SCAN", "starting_structure": "a calculated one from the Alexandria database"}, "ground_state": {"method": "r²SCAN", "program": "dft", "energy_above_hull_meV_per_atom": 62, "magnetic_order": "antiferromagnetic"}, "notes_on_the_results": {"notes": ["Every transition is moved up by 1.77 eV, which makes the least direct gap 2.66 eV, as in HSE06. The band gap in HSE06 is 2.57 eV, and without phonons nothing is absorbed between the two.", "The transition across r²SCAN's least direct gap is weak: its Kane energy 2|p|²/m is 0.07 eV, as a mean over polarisations. No transition at that point up to 3.0 eV higher has a mean Kane energy of 1 eV. But absorption is strong just above that gap, so the transition across the least direct gap doesn't describe the edge.", "Some polarisation reaches 1 per μm at 2.66 eV, and at 3.68 eV all of them do, a spread of 1.03 eV. The first polarisation lies along a and the last perpendicular to the ab plane, 89° apart.", "Up to 10 eV, the mean ε₂, smoothed by 0.1 eV, has peaks of 3.1 at 2.9 eV, 1.4 at 4.2 eV, 1.1 at 7.1 eV and 0.82 at 8.4 eV.", "The mean index rises by 0.3355 from 656 to 486 nm, for an Abbe number of 2.6, which doesn't count, since the crystal absorbs at or near those wavelengths.", "Sunlight (AM1.5G) offers 5.4 mA/cm² above the band gap of 2.57 eV, of which a film 500 nm thick on a mirror, with no reflection at its front, absorbs 4.4 by direct transitions. With only the radiative loss of a perfect absorber with that gap, a film's efficiency would be 9.2%. That is as uncertain as the absorption near the edge.", "The shift exceeds the gap that it corrects, so the strength of the absorption near the edge is uncertain. Where that absorption is strong, the index is uncertain too, even at long wavelengths. In a magnet one shift for all transitions is crude, and those within an ion's own shell, which colour many such crystals, are missing. r²SCAN misplaces the f levels of Ce, so the transitions from or to them are unreliable.", "The remaining notes are on the crystal's structure and ground state.", "The crystal's relaxation began in space group R-3m with 18 atoms in the primitive cell, and didn't keep that symmetry.", "Without a U, the gap in r²SCAN of a compound with moments on an open d shell can be several times too narrow."]}, "run_times": {"this_property": ["HSE06 single point with band energies (36 atoms, 12 k-points, bands at 7 k-points, spin-polarised): 16 min on 32 vCPUs (Intel Xeon).", "r²SCAN single point with independent-particle optics, 2 runs (36 atoms, 60 k-points, spin-polarised): 2.5 min (1 k-point for the optics, 75 empty bands) and 98 min (165 empty bands, k·p interpolation between the k-points) on 16 vCPUs (Intel Xeon).", "Together these used 35 vCPU-hours."]}}